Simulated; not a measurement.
{"formula": "SrNi4Sn2", "space_group": "I4/mcm", "property": "electric field gradients and quadrupole couplings", "method": {"name": "r²SCAN", "program": "our DFT code", "known_error": "In our tests on 74 crystals, 83 quadrupole couplings of various elements lay typically 10% from the measured ones, and within 25% four times in five, though small ones can be far off."}, "notes": ["The gradients are for atoms at rest. Vzz is the tensor's principal value of largest size. A coupling is the size of eQVzz/h, for the isotope's tabulated quadrupole moment Q (Stone, IAEA, INDC(NDS)-0833, 2021).", "Spin–orbit coupling is left out, which can move the gradients at and beside Sn. In our tests it moved some heavy elements' by next to nothing, and Bi's in Bi₂Se₃ by over half.", "The gradient at Ni is less sure than the known error says. In our repeats of gradients over 0.3 × 10²¹ V/m² that passed our other checks, our DFT code's and VASP's sizes differed by over a quarter at 17 of 48 sites of Ni and 12 of 44 of Ir, against 4% of all others."], "caution": "Some of these results are doubtful; see the notes after them.", "structure": {"cell": {"a": 7.839, "c": 7.718}, "sites": [["Sr", "4a", 0, 0, 0.25], ["Ni", "16l", 0.1345, 0.6345, 0.1615], ["Sn", "8h", 0.3392, 0.8392, 0]], "relaxed_in": "r²SCAN", "starting_structure": "a calculated one from the Materials Project"}, "values": {"sites": {"Sr": {"Vzz_1e21_V_per_m2": 11.3, "asymmetry": 0.0, "isotope": "87Sr", "quadrupole_coupling_size_MHz": 83.5, "highest_NQR_line_MHz": 13.9}, "Ni": {"Vzz_1e21_V_per_m2": -1.77, "asymmetry": 0.55, "Vzz_axis": "along c (along its bonds to Ni and Sn)", "isotope": "61Ni", "quadrupole_coupling_size_MHz": 6.93, "highest_NQR_line_MHz": 3.63}, "Sn": {"Vzz_1e21_V_per_m2": 9.99, "asymmetry": 0.63}}}, "ground_state": {"method": "r²SCAN", "program": "our DFT code", "energy_above_hull_meV_per_atom": 17, "magnetic_order": "none"}, "notes_on_the_results": {"notes": ["By Löwdin's projections, Ni's d orbitals hold 8.95 electrons, and dxy + dx²−y² − (dxz + dyz)/2 − dz² is +0.04, with z along the axis of Vzz. These counts move charge from anions to cations, so they compare only between sites with like neighbours, and to about 0.03 electron. A positive imbalance makes Vzz more positive, but uneven p orbitals, which aren't counted, often outweigh it.", "At Sr and Sn, a coarser mesh of k-points may change the gradient by up to a quarter, or by 0.04 × 10²¹ V/m² where it is small."]}, "run_times": {"this_property": ["Our DFT code, r²SCAN single point with electric field gradients (14 atoms, 768 k-points): 18 s on 16 vCPUs (AMD EPYC).", "Our DFT code, r²SCAN single point with electric field gradients (14 atoms, 8×8×8 k-mesh): 39 s on 4 vCPUs (AMD EPYC).", "Our DFT code, r²SCAN single point (14 atoms, 8×8×8 k-mesh): 46 s on 4 vCPUs (AMD EPYC).", "Together these used 10 vCPU-minutes."]}}